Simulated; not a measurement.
{"formula": "Cu2ZnIn2S5", "space_group": "Cm", "property": "point defect", "of": {"defect": "Al on Zn's site"}, "method": {"name": "r²SCAN supercell at one k-point, searched from several starting structures in PBEsol, corrected for its size, and set against HSE06's band edges", "program": "VASP 6.6.1, with our DFT code for the band edges and the permittivity, and pydefect 0.10.1 for the correction"}, "notes": ["Only the nearest neighbours are listed, so longer bonds may be left out.", "The remaining notes are on the crystal's structure and ground state.", "r²SCAN puts Cu's and Ag's filled d levels too high, so such a compound's gap is typically 0.6 to 1.1 eV too narrow, and can close."], "caution": "Some of these results are doubtful; see the notes after them.", "structure": {"cell": {"a": 20.263, "b": 3.91, "c": 5.477, "beta": 105.68}, "sites": [["Cu", "2a", 0, 0, 0], ["Cu", "2a", 0.1998, 0, 0.2017], ["Zn", "2a", 0.4062, 0, 0.4154], ["In", "2a", 0.5965, 0, 0.6031], ["In", "2a", 0.8025, 0, 0.8183], ["S", "2a", 0.1005, 0, 0.3269], ["S", "2a", 0.3004, 0, 0.5311], ["S", "2a", 0.4963, 0, 0.7749], ["S", "2a", 0.7001, 0, 0.98], ["S", "2a", 0.9073, 0, 0.1755]], "relaxed_in": "r²SCAN", "starting_structure": "a calculated one from the Materials Project"}, "values": {"host_band_gap_eV": 1.16, "stable_charges": [1, 0], "transition_levels": [{"charges": "+1/0", "above_valence_band_eV": 1.14, "below_conduction_band_eV": 0.02, "kind": "shallow donor"}], "formation_energy_with_fermi_level_at_valence_band_top_eV": {"+1": -0.39, "0": 0.75, "-1": 2.64}, "formation_energy_with_fermi_level_in_mid_gap_eV": 0.19, "growth_for_these_energies": {"favours_the_defect": "most", "chemical_potentials_from_elements_at_0_K_eV": {"Al": -1.57, "Zn": -0.81}, "in_equilibrium_with": ["the phases into which the crystal would decompose, in its place", "solid ZnS from the Materials Project", "solid CuInS₂ from the Materials Project", "solid InS from the Materials Project", "solid CuAlS₂ from the Materials Project"]}}, "ground_state": {"method": "r²SCAN", "program": "our DFT code", "energy_above_hull_meV_per_atom": 12, "magnetic_order": "none"}, "notes_on_the_results": {"notes": ["Charges from +1 to −1 were calculated, in a supercell of 50 atoms whose images lie 9.5 Å apart. There, at one mean-value k-point, away from Γ, VASP relaxed eleven defect structures with PBEsol, and then, with r²SCAN, the best at each charge that the defect held. A relaxation stops, often at its first step in the second functional, once it is predicted to gain under 4 meV more in the first or 8 meV in the second, and that gain is counted. One that runs out of steps may have up to 50 meV left. The size correction (after Kumagai and Oba) uses a static permittivity of 10.5 to 10.9 by axis, from our DFT code's perturbation theory with r²SCAN. That functional gives this crystal a direct gap of only 0.32 eV, so the permittivity is a rough one, from a coarse k-mesh that avoids the points of high symmetry.", "Aligned by the mean electrostatic potential, HSE06's valence-band top lies 0.69 eV below r²SCAN's, and its conduction-band bottom 0.13 eV above r²SCAN's, whose gap is 0.33 eV with the supercell's settings. Unless it is said below, a deep level stays put while those edges move, so its depth changes by that edge's shift.", "The level (+1/0) is shallow: no deeper state of its electron was found by a search that began in PBEsol, and a hydrogen-like model with a calculated band mass of 0.14 free-electron masses binds it by roughly 0.017 eV. No negative state was found to be stable in the gap (though the crossing (+1/−1) lies only 0.36 eV inside the conduction band).", "At a charge of +1, it has 4 S at 2.24 to 2.31 Å, where Zn had 4 S at 2.29 to 2.39 Å.", "At a charge of −1 it or the atoms near it can rearrange, but the best such structure that was found misses being stable by 0.73 eV where it comes nearest: it has 4 S at 2.25 to 2.33 Å, where Zn had 4 S at 2.29 to 2.39 Å.", "These energies put the crystal 12 meV per atom above its competing phases of other formulas, which is within the functional's error, so it is taken as level with them, which narrows the chemical potentials' range or fixes them.", "With the Fermi level less than 0.39 eV above the valence-band top its energy is below zero, so it would form until it had pushed the Fermi level back."], "on_the_method": {"known_error": "Twenty donors' levels were 0.15 eV from measured ones on average, but the seven deeper than 0.1 eV were 0.4 off and the worst 1.4; formation energies were 0.5 eV off for Schottky and Frenkel pairs, nearly all in halides, and a like calculation of neutral oxygen vacancies was 0.8 eV off."}}, "run_times": {"this_property": ["Our DFT code, r²SCAN single point (10 atoms, 48 k-points): 11 s on 4 vCPUs (Intel Xeon 6975P-C).", "Our DFT code, HSE06 single point (10 atoms, 100 k-points): 2.9 min on 16 vCPUs (AMD EPYC).", "Our DFT code, r²SCAN single point with band energies (10 atoms, 100 k-points, bands at 4 k-points): 15 s on 4 vCPUs (AMD EPYC).", "Our DFT code, r²SCAN DFPT permittivity and Born charges with their ground state (10 atoms, 48 k-points): 2.2 min on 16 vCPUs (AMD EPYC).", "Our DFT code, r²SCAN DFPT Γ-point phonons with their ground state (10 atoms, 48 k-points): 14 min on 16 vCPUs (AMD EPYC).", "pydefect, finite-size charge corrections, 17 runs: 2 to 3 s each on 4 vCPUs, summing to 38 s.", "Its runs, timed or not, include those on the perfect crystal, and any on an element, but not those behind its hull of competing phases."]}}